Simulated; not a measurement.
{"formula": "K2PO3F", "space_group": "Pnma", "property": "band gap under pressure", "method": {"name": "r²SCAN, from cells of slightly less and more volume with the shape and atoms relaxed, at 0 K", "program": "dft", "known_error": "In our tests of r²SCAN on nine mostly stiff crystals without moments, the gap's dE/d ln V was on average 1.0 eV from the measured one and its dE/dP 7 meV per GPa, though a soft crystal's error per GPa can be many times that."}, "notes": ["The remaining notes are on the crystal's structure and ground state.", "The gap in r²SCAN is typically 20 to 30% too narrow, by our tests."], "structure": {"cell": {"a": 7.554, "b": 5.935, "c": 10.075}, "sites": [["K", "4c", 0.0121, 0.25, 0.2196], ["K", "4c", 0.1724, 0.25, 0.5734], ["P", "4c", 0.2366, 0.25, 0.9118], ["O", "4c", 0.3205, 0.25, 0.048], ["O", "8d", 0.2381, 0.5356, 0.334], ["F", "4c", 0.0232, 0.25, 0.9443]], "relaxed_in": "r²SCAN", "starting_structure": "a calculated one from the Materials Project"}, "values": {"gap_slope_with_pressure_meV_per_GPa": 127, "gap_slope_with_log_volume_eV": -4.11, "least_direct_gap_slope_with_log_volume_eV": -4.11, "hydrostatic_bulk_modulus_GPa": 32.4}, "ground_state": {"method": "r²SCAN", "program": "dft", "energy_above_hull_meV_per_atom": 0, "band_gap_eV": 5.34, "magnetic_order": "none"}, "notes_on_the_results": {"notes": ["With 2% less and more volume (steps of 0.02 in ln V), and the shape and atoms relaxed, the pressure changes by +0.68 and −0.61 GPa, which is a bulk modulus of 32.4 GPa. Each 1% of volume changes a by 0.36%, b by 0.35% and c by 0.29%.", "The r²SCAN gap changes by +83 meV when squeezed and by −81 meV when stretched, so dE/d ln V is −4.11 eV and dE/dP is 126.9 meV per GPa.", "The gap stays direct, so the least direct gap has nearly the same slope."]}, "run_times": {"this_property": ["r²SCAN relaxation in a fixed cell, 8 runs (28 atoms, 90 k-points): from 12 s (2 steps) to 23 s (5 steps) on 16 vCPUs (AMD EPYC), summing to 2.4 min.", "r²SCAN single point with band energies, 3 runs (28 atoms, 24 k-points, bands at 52 k-points): 11 to 21 s each on 16 vCPUs (AMD EPYC), summing to 44 s.", "Together these used 50 vCPU-minutes."]}}